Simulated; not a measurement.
{"material": "amorphous SiO₂/largely crystalline HfO₂ with an oxide layer of 75% Ta and 25% Ba", "family": "dipole layers between amorphous silica and largely crystalline hafnia", "design": {"dopant": "Ta", "codopant": "Ba", "share": 25}, "added_cations_1e14_per_cm2": {"Ba": 1.81, "Ta": 5.44}, "method": "Learned potentials made this structure. NEP89 quenched the two films, and PET-MAD relaxed them, and then, with every mass set to 25 u, melted the middle of the stack at 5000 K, held it at 3200 K for 4.5 ps, cooled it to 1400 K in 9 ps and then to 100 K, and relaxed it. r²SCAN at 500 eV (PAW, Γ point, dipole correction) then relaxed it for up to 12 steps, towards 0.12 eV/Å. Atoms tagged 0 stayed where the potentials put them, and those tagged 2 moved as one body. The undoped stacks' and crystalline oxides' values were calculated beforehand in the DFT code, with the same PAW files. A threshold shift is the vacuum step of a blank, which is the same stack with a layer of HfO₂, less this stack's.", "check_against_measurements": "This method missed its check: for six elements, differences between mean shifts were 0.32 V off, where 0.25 was allowed and predicting no change gives 0.44. That supports a large change's direction, and not its size. The other quantities are unchecked. No measured shift was compared for Ba.", "limits": "There is no silicon channel, gate metal or fixed charge, and the layer was put at the interface by hand. The potentials have no explicit long-range electrostatics. PET-MAD's energies favour large dipoles more than r²SCAN's do, so it probably exaggerates differences between layers. The slab's free faces can set its gap. The melt's height is fixed by an assumed volume for each oxide, which the added thickness mostly repeats.", "note": "This is one small glass. Its step scatters from glass to glass by 0.6 to 1.2 V, depending on the layer, so only the mean of many is a prediction. A state's shares are as the DFT code divides it among the atoms, and another division would give other shares.", "zero_of_the_shifts": "The blank only adds HfO₂ to HfO₂, which should shift nothing, yet its vacuum step lies 0.26 ± 0.05 V from that of the stack with no layer, for an unknown cause. So the zero of these shifts is unsure by about that much, and those from the blank were mostly more negative than the measured ones.", "threshold_shift_of_all_cells_V": {"mean": -0.51, "standard_error": 0.082, "cells": 127, "mean_from_the_stack_with_no_layer": -0.246}, "r2SCAN": {"vacuum_step_hafnia_less_silica_eV": -1.118, "slab_gap_eV": 4.264, "highest_filled_state_shares": {"Si": 0.0, "O": 0.95, "Hf": 0.03, "Ta": 0.01, "Ba": 0.0}, "lowest_empty_state_shares": {"Si": 0.01, "O": 0.36, "Hf": 0.05, "Ta": 0.57, "Ba": 0.01}, "threshold_shift_V": -0.857, "largest_force_left_eV_per_angstrom": 0.062, "dopants": {"Ba": {"effective_coordination_number": 6.41, "oxygen_bond_angstrom": 2.776, "share_of_its_oxygens_on_Si": 0.33, "share_of_its_oxygens_on_Hf": 0.33}, "Ta": {"effective_coordination_number": 4.89, "oxygen_bond_angstrom": 1.92, "share_of_its_oxygens_on_Si": 0.32, "share_of_its_oxygens_on_Hf": 0.4}}, "Si_O_Si_bridges": 44, "oxygens_on_one_Si": 8, "O_O_bonds": 0}, "structure_from_the_learned_potentials": {"cell_angstrom": [10.5, 10.5, 30.0], "elements": "Si Si O O O Si O Si Si O O Si O O Si O O O O O O Si O O Si Si Si Si O O O Si O O O O Si O Si O O O O O Si O O O Si O O Si O Si O O Si O O O Si O Si O O O O O Si O Si O O O O Hf O Hf O Hf O O Hf O Hf Hf O O Hf O O O Hf O Hf O Hf O O O Hf O Hf O Hf Hf O Hf O O O O O O O O O O O O Hf O O O O Hf Hf O O Hf O O O Hf Hf Hf O Hf O O Hf O O O O Ta O O O O O Ta Ta O O Ta O O O O O Ba O Ba O Ta Ta O O", "tags": "0110110001000111101101101011110110011101111111001001001110100000110001002121111122221222211212122111112211122121112121212212121212222122211122111111111111111111111111111", "positions_angstrom": [[5.265, 9.789, 6.292], [7.566, 5.749, 9.345], [1.158, 6.554, 13.452], [4.364, 3.748, 6.697], [8.61, 5.198, 10.467], [1.846, 5.87, 12.096], [2.082, 4.79, 7.348], [4.171, 7.804, 8.306], [0.012, 1.104, 7.019], [7.748, 9.81, 14.678], [4.382, 6.175, 8.025], [0.307, 8.926, 6.028], [2.952, 1.602, 7.502], [1.56, 0.912, 12.358], [9.026, 9.101, 11.235], [8.159, 2.008, 12.718], [7.046, 6.131, 12.787], [5.263, 8.869, 7.67], [9.825, 2.864, 10.884], [10.11, 8.514, 12.306], [6.665, 4.502, 8.818], [3.806, 8.235, 11.385], [1.808, 2.936, 9.244], [0.81, 10.486, 6.131], [1.106, 0.352, 13.823], [8.231, 9.89, 6.264], [0.542, 8.089, 13.578], [6.634, 7.284, 11.738], [2.561, 7.219, 11.521], [1.621, 9.288, 13.751], [0.596, 0.721, 8.517], [7.341, 5.968, 14.381], [8.899, 6.211, 14.741], [3.448, 6.298, 5.656], [4.139, 8.991, 5.366], [9.005, 0.224, 11.004], [2.933, 0.691, 11.559], [7.351, 2.282, 10.247], [2.056, 1.378, 8.835], [3.642, 9.767, 11.97], [9.327, 8.329, 9.842], [10.031, 0.57, 13.952], [6.623, 6.764, 10.204], [4.717, 3.641, 13.627], [10.019, 4.41, 10.405], [3.82, 1.985, 11.876], [1.498, 8.148, 5.236], [10.365, 4.466, 8.824], [8.6, 1.817, 11.19], [6.758, 9.815, 5.606], [2.825, 8.132, 7.447], [6.143, 3.239, 9.724], [8.307, 6.558, 8.117], [2.994, 7.885, 5.84], [4.089, 8.258, 9.817], [2.753, 0.514, 9.97], [4.169, 3.566, 12.145], [8.932, 0.849, 6.656], [7.567, 8.621, 11.802], [9.318, 9.075, 5.338], [3.603, 5.219, 6.917], [0.397, 2.699, 6.909], [4.455, 2.186, 7.304], [5.073, 0.924, 6.467], [5.237, 3.862, 10.937], [0.616, 5.256, 11.242], [5.297, 2.321, 8.703], [10.45, 8.149, 7.446], [1.056, 3.74, 8.017], [5.133, 7.744, 12.163], [9.045, 8.014, 8.275], [8.076, 9.159, 7.698], [2.086, 5.632, 24.704], [3.463, 1.707, 18.716], [9.082, 5.632, 24.7], [9.132, 8.345, 19.154], [7.332, 9.857, 19.138], [3.82, 5.715, 20.69], [2.01, 9.763, 20.994], [7.353, 0.636, 20.725], [9.075, 2.823, 24.76], [2.08, 0.382, 24.71], [0.333, 1.674, 24.338], [0.336, 0.42, 22.754], [9.145, 3.234, 19.633], [9.088, 9.511, 23.24], [9.086, 0.383, 24.712], [0.332, 3.146, 22.952], [3.834, 6.922, 24.336], [0.337, 7.28, 18.914], [3.856, 9.405, 19.272], [5.583, 8.072, 24.763], [7.36, 5.895, 20.634], [5.579, 0.381, 24.696], [1.944, 8.662, 18.836], [7.341, 0.415, 22.754], [2.084, 4.259, 23.232], [9.101, 4.549, 21.147], [2.038, 4.521, 21.074], [2.124, 1.779, 20.861], [5.633, 3.318, 19.186], [5.643, 9.788, 21.11], [9.079, 4.257, 23.234], [7.32, 5.668, 22.754], [0.455, 6.0, 20.551], [3.753, 0.513, 20.539], [5.946, 3.077, 17.257], [5.576, 4.262, 23.236], [2.086, 2.824, 24.761], [0.267, 4.553, 19.11], [2.084, 8.074, 24.762], [0.212, 9.763, 19.099], [2.242, 10.128, 17.368], [4.213, 4.863, 16.065], [7.338, 8.392, 22.951], [5.362, 7.009, 20.615], [5.579, 5.63, 24.714], [9.029, 1.834, 21.07], [3.822, 0.413, 22.749], [0.231, 2.018, 19.2], [5.584, 9.503, 23.233], [5.576, 2.822, 24.761], [2.342, 7.018, 20.321], [3.835, 8.388, 22.943], [9.042, 9.76, 21.057], [3.828, 1.672, 24.33], [2.008, 3.152, 19.356], [3.831, 3.136, 22.935], [5.632, 4.505, 21.078], [7.333, 6.921, 24.338], [0.336, 8.392, 22.941], [0.338, 5.669, 22.749], [7.326, 3.142, 22.941], [0.311, 0.565, 20.653], [0.336, 6.926, 24.332], [2.085, 9.51, 23.234], [3.838, 5.665, 22.752], [5.693, 8.518, 19.322], [7.68, 1.849, 18.917], [2.405, 7.126, 17.368], [7.329, 1.676, 24.332], [9.089, 8.072, 24.764], [3.848, 4.37, 19.147], [9.19, 7.011, 20.79], [5.975, 0.029, 16.967], [5.394, 3.334, 15.434], [4.125, 1.824, 15.835], [1.735, 3.009, 17.263], [8.72, 9.521, 17.13], [2.934, 4.666, 12.138], [7.414, 4.423, 19.213], [7.601, 0.543, 17.447], [8.528, 8.051, 15.729], [6.461, 1.821, 14.69], [8.615, 1.656, 16.2], [4.003, 6.709, 16.466], [5.195, 7.579, 17.602], [10.282, 8.22, 15.008], [7.35, 7.333, 19.234], [6.785, 7.35, 15.137], [3.879, 7.612, 14.936], [0.369, 5.536, 16.555], [8.914, 7.111, 17.256], [5.012, 9.824, 14.611], [1.79, 1.082, 15.062], [2.597, 1.393, 16.801], [8.229, 1.098, 14.416], [6.81, 4.604, 15.008], [5.541, 1.735, 20.442]]}, "structure_after_r2SCAN": {"cell_angstrom": [10.5, 10.5, 30.0], "elements": "Si Si O O O Si O Si Si O O Si O O Si O O O O O O Si O O Si Si Si Si O O O Si O O O O Si O Si O O O O O Si O O O Si O O Si O Si O O Si O O O Si O Si O O O O O Si O Si O O O O Hf O Hf O Hf O O Hf O Hf Hf O O Hf O O O Hf O Hf O Hf O O O Hf O Hf O Hf Hf O Hf O O O O O O O O O O O O Hf O O O O Hf Hf O O Hf O O O Hf Hf Hf O Hf O O Hf O O O O Ta O O O O O Ta Ta O O Ta O O O O O Ba O Ba O Ta Ta O O", "tags": "0110110001000111101101101011110110011101111111001001001110100000110001002121111122221222211212122111112211122121112121212212121212222122211122111111111111111111111111111", "positions_angstrom": [[5.265, 9.789, 6.292], [7.574, 5.743, 9.346], [1.164, 6.495, 13.428], [4.364, 3.748, 6.697], [8.618, 5.19, 10.466], [1.863, 5.813, 12.086], [2.082, 4.79, 7.348], [4.171, 7.804, 8.306], [0.012, 1.104, 7.019], [7.719, 9.645, 14.664], [4.382, 6.175, 8.025], [0.307, 8.926, 6.028], [2.952, 1.602, 7.502], [1.57, 0.852, 12.423], [9.032, 9.062, 11.245], [8.161, 1.941, 12.757], [7.016, 6.042, 12.788], [5.263, 8.869, 7.67], [9.803, 2.835, 10.89], [10.148, 8.476, 12.281], [6.665, 4.502, 8.818], [3.813, 8.191, 11.382], [1.813, 2.935, 9.24], [0.81, 10.486, 6.131], [1.094, 0.257, 13.868], [8.231, 9.89, 6.264], [0.531, 8.014, 13.575], [6.639, 7.226, 11.758], [2.586, 7.151, 11.494], [1.621, 9.199, 13.787], [0.596, 0.721, 8.517], [7.33, 5.815, 14.376], [8.888, 6.08, 14.714], [3.448, 6.298, 5.656], [4.139, 8.991, 5.366], [8.978, 0.186, 11.018], [2.916, 0.648, 11.571], [7.338, 2.265, 10.273], [2.056, 1.378, 8.835], [3.62, 9.715, 11.967], [9.327, 8.315, 9.839], [10.014, 0.456, 13.973], [6.622, 6.742, 10.211], [4.704, 3.522, 13.654], [10.014, 4.378, 10.405], [3.81, 1.941, 11.854], [1.498, 8.148, 5.236], [10.365, 4.466, 8.824], [8.583, 1.784, 11.22], [6.758, 9.815, 5.606], [2.825, 8.132, 7.447], [6.146, 3.234, 9.732], [8.307, 6.558, 8.117], [2.994, 7.885, 5.84], [4.096, 8.252, 9.817], [2.713, 0.499, 9.983], [4.175, 3.508, 12.164], [8.932, 0.849, 6.656], [7.598, 8.542, 11.838], [9.318, 9.075, 5.338], [3.603, 5.219, 6.917], [0.397, 2.699, 6.909], [4.455, 2.186, 7.304], [5.073, 0.924, 6.467], [5.238, 3.834, 10.955], [0.634, 5.196, 11.235], [5.297, 2.321, 8.703], [10.45, 8.149, 7.446], [1.056, 3.74, 8.017], [5.14, 7.714, 12.17], [9.045, 8.014, 8.275], [8.076, 9.159, 7.698], [2.065, 5.385, 24.753], [3.499, 1.511, 18.766], [9.06, 5.385, 24.75], [9.124, 8.081, 19.162], [7.3, 9.633, 19.154], [3.802, 5.475, 20.743], [1.986, 9.514, 21.03], [7.346, 0.387, 20.772], [9.054, 2.576, 24.809], [2.059, 0.134, 24.759], [0.312, 1.426, 24.387], [0.316, 0.173, 22.804], [9.122, 2.996, 19.693], [9.067, 9.264, 23.29], [9.065, 0.136, 24.761], [0.311, 2.899, 23.001], [3.813, 6.675, 24.386], [0.342, 7.031, 18.944], [3.848, 9.17, 19.335], [5.562, 7.825, 24.813], [7.335, 5.65, 20.682], [5.558, 0.134, 24.746], [1.934, 8.447, 18.901], [7.32, 0.168, 22.803], [2.063, 4.012, 23.282], [9.081, 4.314, 21.197], [2.023, 4.274, 21.123], [2.122, 1.526, 20.903], [5.597, 3.071, 19.227], [5.639, 9.542, 21.162], [9.058, 4.01, 23.284], [7.298, 5.421, 22.803], [0.442, 5.76, 20.599], [3.754, 0.276, 20.593], [5.954, 2.88, 17.28], [5.556, 4.014, 23.286], [2.065, 2.577, 24.81], [0.246, 4.319, 19.164], [2.063, 7.827, 24.812], [0.186, 9.519, 19.14], [2.252, 9.944, 17.428], [4.252, 4.71, 16.101], [7.317, 8.145, 23.001], [5.348, 6.755, 20.653], [5.558, 5.383, 24.764], [9.006, 1.599, 21.124], [3.8, 0.166, 22.798], [0.219, 1.78, 19.27], [5.563, 9.256, 23.282], [5.555, 2.575, 24.81], [2.326, 6.775, 20.375], [3.814, 8.141, 22.993], [9.014, 9.521, 21.102], [3.808, 1.425, 24.379], [1.993, 2.92, 19.424], [3.81, 2.889, 22.985], [5.603, 4.251, 21.123], [7.312, 6.674, 24.388], [0.316, 8.145, 22.991], [0.317, 5.422, 22.798], [7.305, 2.895, 22.991], [0.285, 0.314, 20.701], [0.315, 6.678, 24.381], [2.064, 9.263, 23.284], [3.817, 5.418, 22.802], [5.69, 8.283, 19.39], [7.651, 1.623, 18.971], [2.442, 6.934, 17.425], [7.308, 1.428, 24.382], [9.068, 7.825, 24.813], [3.833, 4.155, 19.183], [9.182, 6.771, 20.806], [5.92, -0.137, 16.977], [5.398, 3.181, 15.462], [4.102, 1.691, 15.858], [1.726, 2.803, 17.341], [8.674, 9.345, 17.126], [2.944, 4.609, 12.163], [7.383, 4.183, 19.274], [7.546, 0.349, 17.474], [8.501, 7.896, 15.729], [6.42, 1.65, 14.684], [8.559, 1.462, 16.215], [4.033, 6.556, 16.498], [5.233, 7.415, 17.625], [10.238, 8.118, 14.984], [7.337, 7.092, 19.282], [6.759, 7.16, 15.18], [3.851, 7.472, 14.981], [0.384, 5.365, 16.623], [8.926, 6.951, 17.261], [4.947, 9.707, 14.622], [1.758, 0.958, 15.133], [2.611, 1.211, 16.868], [8.19, 0.938, 14.425], [6.832, 4.43, 14.991], [5.527, 1.493, 20.497]]}, "run_times": ["melt and quench of 2 cells with the learned potential PET-MAD, 64 runs (169 atoms): 2,035 to 5,130 s each on 4 vCPUs (AMD EPYC, Intel Xeon).", "r²SCAN relaxation, 128 runs (169 atoms): 124 to 1,449 s each on 16 vCPUs (AMD EPYC, Intel Xeon).", "HSE06 single point, 4 runs (169 atoms): 440 to 736 s each on 16 vCPUs (AMD EPYC, Intel Xeon)."]}